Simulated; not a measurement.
{"formula": "Pb3MgTa2O9", "space_group": "P-3m1", "property": "effective masses", "method": {"name": "r²SCAN without spin–orbit coupling or phonons, as the bare bands' conductivity masses, averaged over each edge's carriers at 300 K", "program": "The DFT code and BoltzTraP2 26.3.1", "known_error": "Without spin–orbit coupling, masses in compounds of Tl, Pb, Bi, Po or At can be far off, and in our tests on two lead chalcogenides were about four times the measured ones or more."}, "notes": ["A carrier's mass is the harmonic mean over directions.", "The distance to the next band is the least at one k-point, among the states within 0.1 eV of the edge.", "Spin–orbit coupling on its heavy atoms can change the masses markedly.", "The remaining notes are on the crystal's structure and ground state.", "In a wide-gap oxide of Ti, V, Nb, Ta, Mo or W, the gap in r²SCAN is typically 0 to 15% below the measured edge of absorption, by our tests.", "With spin–orbit coupling a gap in r²SCAN is usually too narrow, so it needn't be nearer the real one than the gap without."], "values": {"electron_mass_mₑ": 0.31, "electron_density_of_states_mass_mₑ": 0.67, "effective_density_of_conduction_states_at_300_K_per_cm3": 1.4e+19, "conduction_bottom_at": "L", "distance_to_the_next_conduction_band_eV": 0.5, "hole_mass_mₑ": 0.56, "hole_masses_by_direction_mₑ": {"in the ab plane": 0.55, "along c": 0.58}, "hole_density_of_states_mass_mₑ": 1.3, "effective_density_of_valence_states_at_300_K_per_cm3": 3.6e+19, "valence_top_at": "L", "distance_to_the_next_valence_band_eV": 0.25}, "structure": {"cell": {"a": 5.688, "c": 6.991}, "sites": [["Pb", "1a", 0, 0, 0], ["Pb", "2d", "1/3", "2/3", 0.347], ["Mg", "1b", 0, 0, 0.5], ["Ta", "2d", "1/3", "2/3", 0.8239], ["O", "3e", 0.5, 0, 0], ["O", "6i", 0.1701, 0.8299, 0.6719]], "relaxed_in": "r²SCAN", "starting_structure": "a calculated one from the Open Quantum Materials Database"}, "ground_state": {"method": "r²SCAN", "program": "dft", "energy_above_hull_meV_per_atom": 37, "magnetic_order": "none"}, "run_times": {"this_property": ["r²SCAN single point with band energies (15 atoms, 4×4×4 k-mesh, bands at 38 k-points): 6 s on 4 vCPUs (AMD EPYC).", "r²SCAN single point with band energies, 5 runs (15 atoms, 4×4×4 k-mesh): from 7 s (bands at 259 k-points) to 17 s (bands at 320 k-points) on 16 vCPUs (Intel Xeon), summing to 63 s.", "BoltzTraP2, band interpolation and Boltzmann transport (15 atoms, 4 bands, 745 irreducible k-points): 32 s on 4 vCPUs (AMD EPYC).", "Together these used 19 vCPU-minutes."]}}